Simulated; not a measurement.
{"formula": "RbLuCuTe3", "space_group": "Cmcm", "property": "Bader charges", "method": {"name": "r²SCAN+rVV10, with Bader's analysis of the density", "program": "our DFT code", "known_error": "In our tests on over 100 crystals, our DFT code's and VASP's mean charges of an element differed by 0.01 e in the median, and by about 0.3 e at most, in perchlorates, where our DFT code's match a calculation with all the electrons."}, "notes": ["Sites are numbered by element in the order of the structure's list, and are given only where an element's atoms differ by 0.05 e or more.", "A Bader charge is not an oxidation state: in a salt it's usually smaller, and in an alloy it also counts how the atoms share the space.", "Our own script averages the atoms' charges, and gives any maximum of the density on a bond between two like atoms of a non-metal or metalloid to those atoms.", "Electrons between the atoms, as in an electride, count as an atom's unless the density has a maximum there.", "The values leave out spin–orbit coupling."], "structure": {"cell": {"a": 4.118, "b": 16.551, "c": 11.09}, "sites": [["Rb", "4c", 0, 0.2538, 0.25], ["Lu", "4a", 0, 0, 0], ["Cu", "4c", 0, 0.5329, 0.25], ["Te", "4c", 0, 0.9341, 0.25], ["Te", "8f", 0, 0.3754, 0.5603]], "relaxed_in": "r²SCAN+rVV10", "starting_structure": "a calculated one from the Open Quantum Materials Database"}, "values": {"mean_charges_e": {"Rb": 0.79, "Lu": 1.77, "Cu": 0.18, "Te": -0.91}, "charges_of_unlike_sites_e": {"Te1": -0.84, "Te2": -0.95}, "mean_basin_volumes_Å3": {"Rb": 28.5, "Lu": 15.2, "Cu": 15.9, "Te": 43.1}}, "ground_state": {"method": "r²SCAN+rVV10", "program": "our DFT code", "energy_above_hull_meV_per_atom": 30, "magnetic_order": "none"}, "notes_on_the_results": {"notes": ["The remaining notes are on the crystal's structure and ground state.", "Spin–orbit coupling takes the ground state's density of states at the Fermi level from 0.48 to 0.37 per eV per atom."]}, "run_times": {"this_property": ["Our DFT code, r²SCAN+rVV10 single point with Bader charges (12 atoms, 270 k-points): 45 s on 16 vCPUs (Intel Xeon)."]}}